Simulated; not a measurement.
{"formula": "Sr2Ir4Sn3Bi", "space_group": "P-4m2", "property": "electric field gradients and quadrupole couplings", "method": {"name": "r²SCAN", "program": "dft", "known_error": "These runs use's own PAW data, which differ from the ground state's."}, "notes": ["Spin–orbit coupling is left out, which can move the gradients at and beside Ir, Sn and Bi. In our tests it moved some heavy elements' by next to nothing, and Bi's in Bi₂Se₃ by over half."], "values": {"sites": {"Sr": {"Vzz_1e21_V_per_m2": 1.95, "asymmetry": 0.51, "isotope": "87Sr", "quadrupole_coupling_size_MHz": 14.4, "highest_NQR_line_MHz": 2.35}, "Ir1": {"Vzz_1e21_V_per_m2": 4.66, "asymmetry": 0.0, "isotope": "191Ir", "quadrupole_coupling_size_MHz": 91.9, "highest_NQR_line_MHz": 45.9}, "Ir2": {"Vzz_1e21_V_per_m2": 4.67, "asymmetry": 0.0, "isotope": "191Ir", "quadrupole_coupling_size_MHz": 92.1, "highest_NQR_line_MHz": 46.0}, "Ir3": {"Vzz_1e21_V_per_m2": -12.3, "asymmetry": 0.28, "isotope": "191Ir", "quadrupole_coupling_size_MHz": 244, "highest_NQR_line_MHz": 123}, "Sn1": {"Vzz_1e21_V_per_m2": -9.35, "asymmetry": 0.0}, "Sn2": {"Vzz_1e21_V_per_m2": -9.14, "asymmetry": 0.02}, "Bi": {"Vzz_1e21_V_per_m2": -25.6, "asymmetry": 0.0, "Vzz_axis": "along c", "isotope": "209Bi", "quadrupole_coupling_size_MHz": 261, "highest_NQR_line_MHz": 43.6}}}, "structure": {"cell": {"a": 4.581, "c": 10.829}, "sites": [["Sr", "2g", 0, 0.5, 0.2408], ["Ir", "1a", 0, 0, 0], ["Ir", "1b", 0.5, 0.5, 0], ["Ir", "2g", 0, 0.5, 0.6315], ["Sn", "1c", 0.5, 0.5, 0.5], ["Sn", "2g", 0, 0.5, 0.8741], ["Bi", "1d", 0, 0, 0.5]], "relaxed_in": "r²SCAN", "starting_structure": "a calculated one from the Alexandria database"}, "ground_state": {"method": "r²SCAN", "program": "dft", "energy_above_hull_meV_per_atom": 95, "magnetic_order": "none"}, "notes_on_the_results": {"notes": ["The gradients are for atoms at rest. Vzz is the tensor's principal value of largest size. A coupling is the size of eQVzz/h, for the isotope's tabulated quadrupole moment Q (Stone, IAEA, INDC(NDS)-0833, 2021, and for Bi arXiv:2503.19488). A site's number counts its element's sites in the structure's order.", "By Löwdin's projections in the DFT code, Bi's p orbital along the axis of Vzz holds 1.16 electrons, and the two across it 1.00 each on average. These counts move charge from anions to cations, so they compare only between sites with like neighbours, and to about 0.03 electron. In our tests an imbalance of under 0.2 electron followed the gradient poorly.", "The gradient at Ir1, Ir2 and Ir3 is less sure than the known error says.", "At Sr, Ir1, Ir2, Ir3, Sn1 and Sn2, a coarser mesh of k-points may change the gradient by up to a quarter, or by 0.04 × 10²¹ V/m² where it is small."]}, "run_times": {"this_property": ["r²SCAN single point with electric field gradients (10 atoms, 1,690 k-points): 4.3 min on 4 vCPUs (Intel Xeon).", "r²SCAN single point with electric field gradients on a coarser k-mesh as a check (10 atoms, 784 k-points): 73 s on 4 vCPUs (Intel Xeon).", "r²SCAN single point (10 atoms, 384 k-points): 47 s on 4 vCPUs (Intel Xeon).", "Together these used 25 vCPU-minutes."]}}